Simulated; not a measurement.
{"series": "C on the Si site of amorphous SiO₂ in a stack of SiO₂ on 4H-SiC(11-20), by its depth at interface 2, 4H-SiC(11-20) under SiO₂", "what_changes": "its depth, and with it the local bonds and strain, and the potential of any built-in field, which in a glass is an accident of this small cell", "about": "These values are gathered from the members' own records, and the series may have further members that aren't given here. A pair of members is compared in the methods that have both. The methods disagree on it if two put it in opposite orders, each by more than any stated margin, and it's otherwise too close to tell if one is within that margin. Signs are counted likewise. A percentage is null where the mean size is within the margin. Agreement between methods doesn't show that they're right.", "quantities": [{"quantity": "the formation energy of charge 0, in eV, with atoms exchanged with their elements", "methods_and_checks": ["Plane-wave PAW DFT, with waves that fade out about a cutoff of 510 eV and end at 561, the one k-point (¼, ¼, ¼) and 0.01 eV of Gaussian smearing. The meta-GGA r²SCAN and the screened hybrid HSE06 each relaxed all the atoms, at a fixed lattice. Each cell is a periodic stack of 200 to 350 atoms or so, and a charge's images are corrected for in a model of layered dielectrics. Each charge has the lowest form that a search found near that site with the charge kept at the defect. Where a level lies outside the stack's gap, one of its charges is only metastable, and may lie several eV over a form that gives its carrier to the bands. A layer's band edges are calculated apart, in the same functional on a k-mesh, and lined up by the potential at its inner atoms. They are the bulk material's, and lack a thin layer's confinement, though a monolayer's are those of the lone sheet. A crystal's have r²SCAN's shift from spin–orbit coupling, which nothing else has, and a glass's lie in the tails of its bands. Against 10 measured levels of dangling bonds at Si and SiC under SiO₂, HSE06 was 0.58 eV off on average (28% of the gap). That failed our check, as it did no better between like cases than predicting no change. On Si its +1/0 levels were on average 0.31 eV too low (28%), and its 0/−1 levels 0.13 eV too high (12%). On SiC those of a C adatom over a second-layer C, which may not be the measured centre, were 2.01 eV too high (62%). On the hollow site, which was tried afterwards, its +1/0 level was 0.43 eV too low (13%), and its 0/−1 level 0.92 eV too high (28%). Against 46 measured levels of main-group defects in bulk crystals, placed in the middle of such stacks' channels, HSE06 gave a value for 43, and was 0.13 eV off on average (7% of the gap). That missed our marks, but beat predicting no change between like cases. Against 24 measured levels of transition metals placed likewise, HSE06 was 0.18 eV off on average (13% of the gap). That passed our check. Against 9 measured levels in insulators, which are less surely assigned, HSE06 gave a value for 7, and was 0.54 eV off on average (8% of the insulator's calculated gap), mostly too low. That missed our marks, but beat predicting no change between like cases. Against 36 measured valence offsets at insulators, HSE06 was 0.73 eV off on average (36% of their size), mostly too low. That missed our marks, but beat predicting no change between like cases. HSE06's isotropic hyperfine couplings were a median of 22% from 9 measured ones. That missed our marks, but beat predicting no change between like cases."], "members": [{"member": "4.8 Å into the amorphous SiO₂ from interface 2, 4H-SiC(11-20) under SiO₂ (at Si171, which was bonded to four O)", "HSE06": 6.12, "HISS": 6.52, "r²SCAN": 6.44}, {"member": "2.1 Å into the amorphous SiO₂ from interface 2, 4H-SiC(11-20) under SiO₂ (at Si178, which was bonded to four O)", "note": "In HSE06 these atoms have left their sites in the clean stack, by up to 2.2 Å: in charge −1, O214; in charge −2, C248 and O214. The energies and levels of such a charge include that rearrangement. In charge −2 the atoms ended in different forms in HSE06 and r²SCAN, so part of their difference is one of structure. In HSE06's charge −2 the defect's rebonding has left C14 short of a bond, about 4 Å away and 0.8 Å into the 4H-SiC from interface 2, 4H-SiC(11-20) under SiO₂. A carrier on such an atom counts as staying at the defect, but the place given doesn't follow it there. In HSE06's charge −1 and −2 one of the interface's own C–O bonds has broken (C14–O214), which takes up to two electrons. A level that breaks it may be the stack's own, and not the defect's.", "HSE06": 7.19, "HISS": 7.58, "r²SCAN": 7.49}, {"member": "2.0 Å into the amorphous SiO₂ from interface 2, 4H-SiC(11-20) under SiO₂ (at Si166, which was bonded to three O and one C)", "note": "In HSE06 these atoms have left their sites in the clean stack, by up to 2.6 Å: in charge +2 and −1, O200. The energies and levels of such a charge include that rearrangement. A cell of twice the area moves HSE06's energy of charge −1 by +0.22 eV and −2 by +0.30 eV, so the values aren't converged to better than that.", "HSE06": 6.48, "HISS": 6.86, "r²SCAN": 6.67}, {"member": "0.6 Å into the amorphous SiO₂ from interface 2, 4H-SiC(11-20) under SiO₂ (at Si175, which was bonded to three O and one C)", "note": "In charge +1 the atoms ended in different forms in HSE06 and r²SCAN, so part of their difference is one of structure. In HSE06's charge −1 and −2 one of the interface's own C–O bonds has broken (C6–O199), which takes up to two electrons. A level that breaks it may be the stack's own, and not the defect's.", "HSE06": 5.44, "HISS": 5.89, "r²SCAN": 5.62}], "agreement": {"margin": 0.05, "all methods": {"on_each_member's_sign": {"agree": 4, "disagree": 0}, "on_each_pair's_order": {"agree": 6, "disagree": 0}}, "HISS against HSE06": {"on_each_member's_sign": {"agree": 4, "disagree": 0}, "on_each_pair's_order": {"agree": 6, "disagree": 0}, "mean_difference": 0.405, "mean_absolute_difference_as_percent_of_the_mean_size": 6.4, "mean_absolute_difference_in_changes_between_members_as_percent_of_their_mean_size": 3.9}, "r²SCAN against HSE06": {"on_each_member's_sign": {"agree": 4, "disagree": 0}, "on_each_pair's_order": {"agree": 6, "disagree": 0}, "mean_difference": 0.247, "mean_absolute_difference_as_percent_of_the_mean_size": 3.9, "mean_absolute_difference_in_changes_between_members_as_percent_of_their_mean_size": 9.4}}}, {"quantity": "the level +2/+1, in eV over the valence edge of 4H-SiC", "methods_and_checks": ["Plane-wave PAW DFT, with waves that fade out about a cutoff of 510 eV and end at 561, the one k-point (¼, ¼, ¼) and 0.01 eV of Gaussian smearing. The meta-GGA r²SCAN and the screened hybrid HSE06 each relaxed all the atoms, at a fixed lattice. Each cell is a periodic stack of 200 to 350 atoms or so, and a charge's images are corrected for in a model of layered dielectrics. Each charge has the lowest form that a search found near that site with the charge kept at the defect. Where a level lies outside the stack's gap, one of its charges is only metastable, and may lie several eV over a form that gives its carrier to the bands. A layer's band edges are calculated apart, in the same functional on a k-mesh, and lined up by the potential at its inner atoms. They are the bulk material's, and lack a thin layer's confinement, though a monolayer's are those of the lone sheet. A crystal's have r²SCAN's shift from spin–orbit coupling, which nothing else has, and a glass's lie in the tails of its bands. Against 10 measured levels of dangling bonds at Si and SiC under SiO₂, HSE06 was 0.58 eV off on average (28% of the gap). That failed our check, as it did no better between like cases than predicting no change. On Si its +1/0 levels were on average 0.31 eV too low (28%), and its 0/−1 levels 0.13 eV too high (12%). On SiC those of a C adatom over a second-layer C, which may not be the measured centre, were 2.01 eV too high (62%). On the hollow site, which was tried afterwards, its +1/0 level was 0.43 eV too low (13%), and its 0/−1 level 0.92 eV too high (28%). Against 46 measured levels of main-group defects in bulk crystals, placed in the middle of such stacks' channels, HSE06 gave a value for 43, and was 0.13 eV off on average (7% of the gap). That missed our marks, but beat predicting no change between like cases. Against 24 measured levels of transition metals placed likewise, HSE06 was 0.18 eV off on average (13% of the gap). That passed our check. Against 9 measured levels in insulators, which are less surely assigned, HSE06 gave a value for 7, and was 0.54 eV off on average (8% of the insulator's calculated gap), mostly too low. That missed our marks, but beat predicting no change between like cases. Against 36 measured valence offsets at insulators, HSE06 was 0.73 eV off on average (36% of their size), mostly too low. That missed our marks, but beat predicting no change between like cases. HSE06's isotropic hyperfine couplings were a median of 22% from 9 measured ones. That missed our marks, but beat predicting no change between like cases."], "members": [{"member": "2.1 Å into the amorphous SiO₂ from interface 2, 4H-SiC(11-20) under SiO₂ (at Si178, which was bonded to four O)", "note": "In HSE06 these atoms have left their sites in the clean stack, by up to 2.2 Å: in charge −1, O214; in charge −2, C248 and O214. The energies and levels of such a charge include that rearrangement. In charge −2 the atoms ended in different forms in HSE06 and r²SCAN, so part of their difference is one of structure. In HSE06's charge −2 the defect's rebonding has left C14 short of a bond, about 4 Å away and 0.8 Å into the 4H-SiC from interface 2, 4H-SiC(11-20) under SiO₂. A carrier on such an atom counts as staying at the defect, but the place given doesn't follow it there. In HSE06's charge −1 and −2 one of the interface's own C–O bonds has broken (C14–O214), which takes up to two electrons. A level that breaks it may be the stack's own, and not the defect's.", "HSE06": 0.37, "HISS": 0.69, "TASK": -0.06, "r²SCAN": -0.09}, {"member": "2.0 Å into the amorphous SiO₂ from interface 2, 4H-SiC(11-20) under SiO₂ (at Si166, which was bonded to three O and one C)", "note": "In HSE06 these atoms have left their sites in the clean stack, by up to 2.6 Å: in charge +2 and −1, O200. The energies and levels of such a charge include that rearrangement. A cell of twice the area moves HSE06's energy of charge −1 by +0.22 eV and −2 by +0.30 eV, so the values aren't converged to better than that.", "HSE06": -0.33, "HISS": -0.15, "TASK": -1.49, "r²SCAN": -0.82}, {"member": "0.6 Å into the amorphous SiO₂ from interface 2, 4H-SiC(11-20) under SiO₂ (at Si175, which was bonded to three O and one C)", "note": "In HSE06 these two charges are never the lowest together. In charge +1 the atoms ended in different forms in HSE06 and r²SCAN, so part of their difference is one of structure. In HSE06's charge −1 and −2 one of the interface's own C–O bonds has broken (C6–O199), which takes up to two electrons. A level that breaks it may be the stack's own, and not the defect's.", "HSE06": 0.56, "HISS": 0.71, "TASK": 0.09, "r²SCAN": 0.14}], "agreement": {"margin": 0.05, "HISS against HSE06": {"on_each_member's_sign": {"agree": 3, "disagree": 0}, "on_each_pair's_order": {"agree": 2, "disagree": 0, "too_close_to_tell": 1}, "mean_difference": 0.217, "mean_absolute_difference_as_percent_of_the_mean_size": 51.6, "mean_absolute_difference_in_changes_between_members_as_percent_of_their_mean_size": 19.1}, "TASK against HSE06": {"on_each_member's_sign": {"agree": 2, "disagree": 1}, "on_each_pair's_order": {"agree": 3, "disagree": 0}, "mean_difference": -0.687, "mean_absolute_difference_as_percent_of_the_mean_size": 163.5, "mean_absolute_difference_in_changes_between_members_as_percent_of_their_mean_size": 82.0}, "r²SCAN against HSE06": {"on_each_member's_sign": {"agree": 2, "disagree": 1}, "on_each_pair's_order": {"agree": 3, "disagree": 0}, "mean_difference": -0.457, "mean_absolute_difference_as_percent_of_the_mean_size": 108.7, "mean_absolute_difference_in_changes_between_members_as_percent_of_their_mean_size": 7.9}}}, {"quantity": "the level +1/0, in eV over the valence edge of 4H-SiC", "methods_and_checks": ["Plane-wave PAW DFT, with waves that fade out about a cutoff of 510 eV and end at 561, the one k-point (¼, ¼, ¼) and 0.01 eV of Gaussian smearing. The meta-GGA r²SCAN and the screened hybrid HSE06 each relaxed all the atoms, at a fixed lattice. Each cell is a periodic stack of 200 to 350 atoms or so, and a charge's images are corrected for in a model of layered dielectrics. Each charge has the lowest form that a search found near that site with the charge kept at the defect. Where a level lies outside the stack's gap, one of its charges is only metastable, and may lie several eV over a form that gives its carrier to the bands. A layer's band edges are calculated apart, in the same functional on a k-mesh, and lined up by the potential at its inner atoms. They are the bulk material's, and lack a thin layer's confinement, though a monolayer's are those of the lone sheet. A crystal's have r²SCAN's shift from spin–orbit coupling, which nothing else has, and a glass's lie in the tails of its bands. Against 10 measured levels of dangling bonds at Si and SiC under SiO₂, HSE06 was 0.58 eV off on average (28% of the gap). That failed our check, as it did no better between like cases than predicting no change. On Si its +1/0 levels were on average 0.31 eV too low (28%), and its 0/−1 levels 0.13 eV too high (12%). On SiC those of a C adatom over a second-layer C, which may not be the measured centre, were 2.01 eV too high (62%). On the hollow site, which was tried afterwards, its +1/0 level was 0.43 eV too low (13%), and its 0/−1 level 0.92 eV too high (28%). Against 46 measured levels of main-group defects in bulk crystals, placed in the middle of such stacks' channels, HSE06 gave a value for 43, and was 0.13 eV off on average (7% of the gap). That missed our marks, but beat predicting no change between like cases. Against 24 measured levels of transition metals placed likewise, HSE06 was 0.18 eV off on average (13% of the gap). That passed our check. Against 9 measured levels in insulators, which are less surely assigned, HSE06 gave a value for 7, and was 0.54 eV off on average (8% of the insulator's calculated gap), mostly too low. That missed our marks, but beat predicting no change between like cases. Against 36 measured valence offsets at insulators, HSE06 was 0.73 eV off on average (36% of their size), mostly too low. That missed our marks, but beat predicting no change between like cases. HSE06's isotropic hyperfine couplings were a median of 22% from 9 measured ones. That missed our marks, but beat predicting no change between like cases."], "members": [{"member": "2.1 Å into the amorphous SiO₂ from interface 2, 4H-SiC(11-20) under SiO₂ (at Si178, which was bonded to four O)", "note": "In HSE06 these atoms have left their sites in the clean stack, by up to 2.2 Å: in charge −1, O214; in charge −2, C248 and O214. The energies and levels of such a charge include that rearrangement. In charge −2 the atoms ended in different forms in HSE06 and r²SCAN, so part of their difference is one of structure. In HSE06's charge −2 the defect's rebonding has left C14 short of a bond, about 4 Å away and 0.8 Å into the 4H-SiC from interface 2, 4H-SiC(11-20) under SiO₂. A carrier on such an atom counts as staying at the defect, but the place given doesn't follow it there. In HSE06's charge −1 and −2 one of the interface's own C–O bonds has broken (C14–O214), which takes up to two electrons. A level that breaks it may be the stack's own, and not the defect's.", "HSE06": 1.06, "HISS": 1.23, "TASK": 1.17, "r²SCAN": 0.7}, {"member": "2.0 Å into the amorphous SiO₂ from interface 2, 4H-SiC(11-20) under SiO₂ (at Si166, which was bonded to three O and one C)", "note": "In HSE06 these atoms have left their sites in the clean stack, by up to 2.6 Å: in charge +2 and −1, O200. The energies and levels of such a charge include that rearrangement. A cell of twice the area moves HSE06's energy of charge −1 by +0.22 eV and −2 by +0.30 eV, so the values aren't converged to better than that.", "HSE06": 1.15, "HISS": 1.54, "TASK": 0.78, "r²SCAN": 0.79}, {"member": "0.6 Å into the amorphous SiO₂ from interface 2, 4H-SiC(11-20) under SiO₂ (at Si175, which was bonded to three O and one C)", "note": "In HSE06 these two charges are never the lowest together. In charge +1 the atoms ended in different forms in HSE06 and r²SCAN, so part of their difference is one of structure. In HSE06's charge −1 and −2 one of the interface's own C–O bonds has broken (C6–O199), which takes up to two electrons. A level that breaks it may be the stack's own, and not the defect's.", "HSE06": 0.24, "HISS": 0.67, "TASK": 0.06, "r²SCAN": -0.03}], "agreement": {"margin": 0.05, "HISS against HSE06": {"on_each_member's_sign": {"agree": 3, "disagree": 0}, "on_each_pair's_order": {"agree": 3, "disagree": 0}, "mean_difference": 0.33, "mean_absolute_difference_as_percent_of_the_mean_size": 40.4, "mean_absolute_difference_in_changes_between_members_as_percent_of_their_mean_size": 28.6}, "TASK against HSE06": {"on_each_member's_sign": {"agree": 3, "disagree": 0}, "on_each_pair's_order": {"agree": 2, "disagree": 1}, "mean_difference": -0.147, "mean_absolute_difference_as_percent_of_the_mean_size": 26.9, "mean_absolute_difference_in_changes_between_members_as_percent_of_their_mean_size": 52.7}, "r²SCAN against HSE06": {"on_each_member's_sign": {"agree": 2, "disagree": 0, "too_close_to_tell": 1}, "on_each_pair's_order": {"agree": 3, "disagree": 0}, "mean_difference": -0.33, "mean_absolute_difference_as_percent_of_the_mean_size": 40.4, "mean_absolute_difference_in_changes_between_members_as_percent_of_their_mean_size": 9.9}}}, {"quantity": "the level 0/−1, in eV over the valence edge of 4H-SiC", "methods_and_checks": ["Plane-wave PAW DFT, with waves that fade out about a cutoff of 510 eV and end at 561, the one k-point (¼, ¼, ¼) and 0.01 eV of Gaussian smearing. The meta-GGA r²SCAN and the screened hybrid HSE06 each relaxed all the atoms, at a fixed lattice. Each cell is a periodic stack of 200 to 350 atoms or so, and a charge's images are corrected for in a model of layered dielectrics. Each charge has the lowest form that a search found near that site with the charge kept at the defect. Where a level lies outside the stack's gap, one of its charges is only metastable, and may lie several eV over a form that gives its carrier to the bands. A layer's band edges are calculated apart, in the same functional on a k-mesh, and lined up by the potential at its inner atoms. They are the bulk material's, and lack a thin layer's confinement, though a monolayer's are those of the lone sheet. A crystal's have r²SCAN's shift from spin–orbit coupling, which nothing else has, and a glass's lie in the tails of its bands. Against 10 measured levels of dangling bonds at Si and SiC under SiO₂, HSE06 was 0.58 eV off on average (28% of the gap). That failed our check, as it did no better between like cases than predicting no change. On Si its +1/0 levels were on average 0.31 eV too low (28%), and its 0/−1 levels 0.13 eV too high (12%). On SiC those of a C adatom over a second-layer C, which may not be the measured centre, were 2.01 eV too high (62%). On the hollow site, which was tried afterwards, its +1/0 level was 0.43 eV too low (13%), and its 0/−1 level 0.92 eV too high (28%). Against 46 measured levels of main-group defects in bulk crystals, placed in the middle of such stacks' channels, HSE06 gave a value for 43, and was 0.13 eV off on average (7% of the gap). That missed our marks, but beat predicting no change between like cases. Against 24 measured levels of transition metals placed likewise, HSE06 was 0.18 eV off on average (13% of the gap). That passed our check. Against 9 measured levels in insulators, which are less surely assigned, HSE06 gave a value for 7, and was 0.54 eV off on average (8% of the insulator's calculated gap), mostly too low. That missed our marks, but beat predicting no change between like cases. Against 36 measured valence offsets at insulators, HSE06 was 0.73 eV off on average (36% of their size), mostly too low. That missed our marks, but beat predicting no change between like cases. HSE06's isotropic hyperfine couplings were a median of 22% from 9 measured ones. That missed our marks, but beat predicting no change between like cases."], "members": [{"member": "2.1 Å into the amorphous SiO₂ from interface 2, 4H-SiC(11-20) under SiO₂ (at Si178, which was bonded to four O)", "note": "In HSE06 these atoms have left their sites in the clean stack, by up to 2.2 Å: in charge −1, O214; in charge −2, C248 and O214. The energies and levels of such a charge include that rearrangement. In charge −2 the atoms ended in different forms in HSE06 and r²SCAN, so part of their difference is one of structure. In HSE06's charge −2 the defect's rebonding has left C14 short of a bond, about 4 Å away and 0.8 Å into the 4H-SiC from interface 2, 4H-SiC(11-20) under SiO₂. A carrier on such an atom counts as staying at the defect, but the place given doesn't follow it there. In HSE06's charge −1 and −2 one of the interface's own C–O bonds has broken (C14–O214), which takes up to two electrons. A level that breaks it may be the stack's own, and not the defect's.", "HSE06": 1.89, "HISS": 2.3, "TASK": 0.46, "r²SCAN": 1.12}, {"member": "2.0 Å into the amorphous SiO₂ from interface 2, 4H-SiC(11-20) under SiO₂ (at Si166, which was bonded to three O and one C)", "note": "In HSE06 these two charges are never the lowest together. In HSE06 these atoms have left their sites in the clean stack, by up to 2.6 Å: in charge +2 and −1, O200. The energies and levels of such a charge include that rearrangement. A cell of twice the area moves HSE06's energy of charge −1 by +0.22 eV and −2 by +0.30 eV, so the values aren't converged to better than that.", "HSE06": 3.26, "HISS": 3.59, "TASK": 3.38, "r²SCAN": 2.68}, {"member": "0.6 Å into the amorphous SiO₂ from interface 2, 4H-SiC(11-20) under SiO₂ (at Si175, which was bonded to three O and one C)", "note": "In charge +1 the atoms ended in different forms in HSE06 and r²SCAN, so part of their difference is one of structure. In HSE06's charge −1 and −2 one of the interface's own C–O bonds has broken (C6–O199), which takes up to two electrons. A level that breaks it may be the stack's own, and not the defect's.", "HSE06": 2.47, "HISS": 2.78, "TASK": 1.76, "r²SCAN": 1.79}], "agreement": {"margin": 0.05, "HISS against HSE06": {"on_each_member's_sign": {"agree": 3, "disagree": 0}, "on_each_pair's_order": {"agree": 3, "disagree": 0}, "mean_difference": 0.35, "mean_absolute_difference_as_percent_of_the_mean_size": 13.8, "mean_absolute_difference_in_changes_between_members_as_percent_of_their_mean_size": 7.3}, "TASK against HSE06": {"on_each_member's_sign": {"agree": 3, "disagree": 0}, "on_each_pair's_order": {"agree": 3, "disagree": 0}, "mean_difference": -0.673, "mean_absolute_difference_as_percent_of_the_mean_size": 29.7, "mean_absolute_difference_in_changes_between_members_as_percent_of_their_mean_size": 113.1}, "r²SCAN against HSE06": {"on_each_member's_sign": {"agree": 3, "disagree": 0}, "on_each_pair's_order": {"agree": 3, "disagree": 0}, "mean_difference": -0.677, "mean_absolute_difference_as_percent_of_the_mean_size": 26.6, "mean_absolute_difference_in_changes_between_members_as_percent_of_their_mean_size": 13.9}}}, {"quantity": "the level −1/−2, in eV over the valence edge of 4H-SiC", "methods_and_checks": ["Plane-wave PAW DFT, with waves that fade out about a cutoff of 510 eV and end at 561, the one k-point (¼, ¼, ¼) and 0.01 eV of Gaussian smearing. The meta-GGA r²SCAN and the screened hybrid HSE06 each relaxed all the atoms, at a fixed lattice. Each cell is a periodic stack of 200 to 350 atoms or so, and a charge's images are corrected for in a model of layered dielectrics. Each charge has the lowest form that a search found near that site with the charge kept at the defect. Where a level lies outside the stack's gap, one of its charges is only metastable, and may lie several eV over a form that gives its carrier to the bands. A layer's band edges are calculated apart, in the same functional on a k-mesh, and lined up by the potential at its inner atoms. They are the bulk material's, and lack a thin layer's confinement, though a monolayer's are those of the lone sheet. A crystal's have r²SCAN's shift from spin–orbit coupling, which nothing else has, and a glass's lie in the tails of its bands. Against 10 measured levels of dangling bonds at Si and SiC under SiO₂, HSE06 was 0.58 eV off on average (28% of the gap). That failed our check, as it did no better between like cases than predicting no change. On Si its +1/0 levels were on average 0.31 eV too low (28%), and its 0/−1 levels 0.13 eV too high (12%). On SiC those of a C adatom over a second-layer C, which may not be the measured centre, were 2.01 eV too high (62%). On the hollow site, which was tried afterwards, its +1/0 level was 0.43 eV too low (13%), and its 0/−1 level 0.92 eV too high (28%). Against 46 measured levels of main-group defects in bulk crystals, placed in the middle of such stacks' channels, HSE06 gave a value for 43, and was 0.13 eV off on average (7% of the gap). That missed our marks, but beat predicting no change between like cases. Against 24 measured levels of transition metals placed likewise, HSE06 was 0.18 eV off on average (13% of the gap). That passed our check. Against 9 measured levels in insulators, which are less surely assigned, HSE06 gave a value for 7, and was 0.54 eV off on average (8% of the insulator's calculated gap), mostly too low. That missed our marks, but beat predicting no change between like cases. Against 36 measured valence offsets at insulators, HSE06 was 0.73 eV off on average (36% of their size), mostly too low. That missed our marks, but beat predicting no change between like cases. HSE06's isotropic hyperfine couplings were a median of 22% from 9 measured ones. That missed our marks, but beat predicting no change between like cases."], "members": [{"member": "2.1 Å into the amorphous SiO₂ from interface 2, 4H-SiC(11-20) under SiO₂ (at Si178, which was bonded to four O)", "note": "In HSE06 these atoms have left their sites in the clean stack, by up to 2.2 Å: in charge −1, O214; in charge −2, C248 and O214. The energies and levels of such a charge include that rearrangement. In charge −2 the atoms ended in different forms in HSE06 and r²SCAN, so part of their difference is one of structure. In HSE06's charge −2 the defect's rebonding has left C14 short of a bond, about 4 Å away and 0.8 Å into the 4H-SiC from interface 2, 4H-SiC(11-20) under SiO₂. A carrier on such an atom counts as staying at the defect, but the place given doesn't follow it there. In HSE06's charge −1 and −2 one of the interface's own C–O bonds has broken (C14–O214), which takes up to two electrons. A level that breaks it may be the stack's own, and not the defect's.", "HSE06": 2.46, "HISS": 2.91, "TASK": 1.89, "r²SCAN": 1.97}, {"member": "2.0 Å into the amorphous SiO₂ from interface 2, 4H-SiC(11-20) under SiO₂ (at Si166, which was bonded to three O and one C)", "note": "In HSE06 these two charges are never the lowest together. In HSE06 these atoms have left their sites in the clean stack, by up to 2.6 Å: in charge +2 and −1, O200. The energies and levels of such a charge include that rearrangement. A cell of twice the area moves HSE06's energy of charge −1 by +0.22 eV and −2 by +0.30 eV, so the values aren't converged to better than that.", "HSE06": 3.15, "HISS": 3.61, "TASK": 2.16, "r²SCAN": 2.64}, {"member": "0.6 Å into the amorphous SiO₂ from interface 2, 4H-SiC(11-20) under SiO₂ (at Si175, which was bonded to three O and one C)", "note": "In charge +1 the atoms ended in different forms in HSE06 and r²SCAN, so part of their difference is one of structure. In HSE06's charge −1 and −2 one of the interface's own C–O bonds has broken (C6–O199), which takes up to two electrons. A level that breaks it may be the stack's own, and not the defect's.", "HSE06": 2.81, "HISS": 3.2, "TASK": 2.12, "r²SCAN": 2.46}], "agreement": {"margin": 0.05, "HISS against HSE06": {"on_each_member's_sign": {"agree": 3, "disagree": 0}, "on_each_pair's_order": {"agree": 3, "disagree": 0}, "mean_difference": 0.433, "mean_absolute_difference_as_percent_of_the_mean_size": 15.4, "mean_absolute_difference_in_changes_between_members_as_percent_of_their_mean_size": 10.1}, "TASK against HSE06": {"on_each_member's_sign": {"agree": 3, "disagree": 0}, "on_each_pair's_order": {"agree": 2, "disagree": 0, "too_close_to_tell": 1}, "mean_difference": -0.75, "mean_absolute_difference_as_percent_of_the_mean_size": 26.7, "mean_absolute_difference_in_changes_between_members_as_percent_of_their_mean_size": 60.9}, "r²SCAN against HSE06": {"on_each_member's_sign": {"agree": 3, "disagree": 0}, "on_each_pair's_order": {"agree": 3, "disagree": 0}, "mean_difference": -0.45, "mean_absolute_difference_as_percent_of_the_mean_size": 16.0, "mean_absolute_difference_in_changes_between_members_as_percent_of_their_mean_size": 23.2}}}, {"quantity": "the formation energy of charge +2, in eV, with atoms exchanged with their elements and the Fermi level at the valence edge of 4H-SiC", "methods_and_checks": ["Plane-wave PAW DFT, with waves that fade out about a cutoff of 510 eV and end at 561, the one k-point (¼, ¼, ¼) and 0.01 eV of Gaussian smearing. The meta-GGA r²SCAN and the screened hybrid HSE06 each relaxed all the atoms, at a fixed lattice. Each cell is a periodic stack of 200 to 350 atoms or so, and a charge's images are corrected for in a model of layered dielectrics. Each charge has the lowest form that a search found near that site with the charge kept at the defect. Where a level lies outside the stack's gap, one of its charges is only metastable, and may lie several eV over a form that gives its carrier to the bands. A layer's band edges are calculated apart, in the same functional on a k-mesh, and lined up by the potential at its inner atoms. They are the bulk material's, and lack a thin layer's confinement, though a monolayer's are those of the lone sheet. A crystal's have r²SCAN's shift from spin–orbit coupling, which nothing else has, and a glass's lie in the tails of its bands. Against 10 measured levels of dangling bonds at Si and SiC under SiO₂, HSE06 was 0.58 eV off on average (28% of the gap). That failed our check, as it did no better between like cases than predicting no change. On Si its +1/0 levels were on average 0.31 eV too low (28%), and its 0/−1 levels 0.13 eV too high (12%). On SiC those of a C adatom over a second-layer C, which may not be the measured centre, were 2.01 eV too high (62%). On the hollow site, which was tried afterwards, its +1/0 level was 0.43 eV too low (13%), and its 0/−1 level 0.92 eV too high (28%). Against 46 measured levels of main-group defects in bulk crystals, placed in the middle of such stacks' channels, HSE06 gave a value for 43, and was 0.13 eV off on average (7% of the gap). That missed our marks, but beat predicting no change between like cases. Against 24 measured levels of transition metals placed likewise, HSE06 was 0.18 eV off on average (13% of the gap). That passed our check. Against 9 measured levels in insulators, which are less surely assigned, HSE06 gave a value for 7, and was 0.54 eV off on average (8% of the insulator's calculated gap), mostly too low. That missed our marks, but beat predicting no change between like cases. Against 36 measured valence offsets at insulators, HSE06 was 0.73 eV off on average (36% of their size), mostly too low. That missed our marks, but beat predicting no change between like cases. HSE06's isotropic hyperfine couplings were a median of 22% from 9 measured ones. That missed our marks, but beat predicting no change between like cases."], "members": [{"member": "2.1 Å into the amorphous SiO₂ from interface 2, 4H-SiC(11-20) under SiO₂ (at Si178, which was bonded to four O)", "note": "In HSE06 these atoms have left their sites in the clean stack, by up to 2.2 Å: in charge −1, O214; in charge −2, C248 and O214. The energies and levels of such a charge include that rearrangement. In charge −2 the atoms ended in different forms in HSE06 and r²SCAN, so part of their difference is one of structure. In HSE06's charge −2 the defect's rebonding has left C14 short of a bond, about 4 Å away and 0.8 Å into the 4H-SiC from interface 2, 4H-SiC(11-20) under SiO₂. A carrier on such an atom counts as staying at the defect, but the place given doesn't follow it there. In HSE06's charge −1 and −2 one of the interface's own C–O bonds has broken (C14–O214), which takes up to two electrons. A level that breaks it may be the stack's own, and not the defect's.", "HSE06": 5.75, "HISS": 5.65, "r²SCAN": 6.89}, {"member": "2.0 Å into the amorphous SiO₂ from interface 2, 4H-SiC(11-20) under SiO₂ (at Si166, which was bonded to three O and one C)", "note": "In HSE06 these atoms have left their sites in the clean stack, by up to 2.6 Å: in charge +2 and −1, O200. The energies and levels of such a charge include that rearrangement. A cell of twice the area moves HSE06's energy of charge −1 by +0.22 eV and −2 by +0.30 eV, so the values aren't converged to better than that.", "HSE06": 5.66, "HISS": 5.46, "r²SCAN": 6.7}, {"member": "0.6 Å into the amorphous SiO₂ from interface 2, 4H-SiC(11-20) under SiO₂ (at Si175, which was bonded to three O and one C)", "note": "In charge +1 the atoms ended in different forms in HSE06 and r²SCAN, so part of their difference is one of structure. In HSE06's charge −1 and −2 one of the interface's own C–O bonds has broken (C6–O199), which takes up to two electrons. A level that breaks it may be the stack's own, and not the defect's.", "HSE06": 4.64, "HISS": 4.5, "r²SCAN": 5.51}], "agreement": {"margin": 0.05, "all methods": {"on_each_member's_sign": {"agree": 3, "disagree": 0}, "on_each_pair's_order": {"agree": 3, "disagree": 0}}, "HISS against HSE06": {"on_each_member's_sign": {"agree": 3, "disagree": 0}, "on_each_pair's_order": {"agree": 3, "disagree": 0}, "mean_difference": -0.147, "mean_absolute_difference_as_percent_of_the_mean_size": 2.7, "mean_absolute_difference_in_changes_between_members_as_percent_of_their_mean_size": 9.0}, "r²SCAN against HSE06": {"on_each_member's_sign": {"agree": 3, "disagree": 0}, "on_each_pair's_order": {"agree": 3, "disagree": 0}, "mean_difference": 1.02, "mean_absolute_difference_as_percent_of_the_mean_size": 19.0, "mean_absolute_difference_in_changes_between_members_as_percent_of_their_mean_size": 24.3}}}, {"quantity": "the formation energy of charge +1, in eV, with atoms exchanged with their elements and the Fermi level at the valence edge of 4H-SiC", "methods_and_checks": ["Plane-wave PAW DFT, with waves that fade out about a cutoff of 510 eV and end at 561, the one k-point (¼, ¼, ¼) and 0.01 eV of Gaussian smearing. The meta-GGA r²SCAN and the screened hybrid HSE06 each relaxed all the atoms, at a fixed lattice. Each cell is a periodic stack of 200 to 350 atoms or so, and a charge's images are corrected for in a model of layered dielectrics. Each charge has the lowest form that a search found near that site with the charge kept at the defect. Where a level lies outside the stack's gap, one of its charges is only metastable, and may lie several eV over a form that gives its carrier to the bands. A layer's band edges are calculated apart, in the same functional on a k-mesh, and lined up by the potential at its inner atoms. They are the bulk material's, and lack a thin layer's confinement, though a monolayer's are those of the lone sheet. A crystal's have r²SCAN's shift from spin–orbit coupling, which nothing else has, and a glass's lie in the tails of its bands. Against 10 measured levels of dangling bonds at Si and SiC under SiO₂, HSE06 was 0.58 eV off on average (28% of the gap). That failed our check, as it did no better between like cases than predicting no change. On Si its +1/0 levels were on average 0.31 eV too low (28%), and its 0/−1 levels 0.13 eV too high (12%). On SiC those of a C adatom over a second-layer C, which may not be the measured centre, were 2.01 eV too high (62%). On the hollow site, which was tried afterwards, its +1/0 level was 0.43 eV too low (13%), and its 0/−1 level 0.92 eV too high (28%). Against 46 measured levels of main-group defects in bulk crystals, placed in the middle of such stacks' channels, HSE06 gave a value for 43, and was 0.13 eV off on average (7% of the gap). That missed our marks, but beat predicting no change between like cases. Against 24 measured levels of transition metals placed likewise, HSE06 was 0.18 eV off on average (13% of the gap). That passed our check. Against 9 measured levels in insulators, which are less surely assigned, HSE06 gave a value for 7, and was 0.54 eV off on average (8% of the insulator's calculated gap), mostly too low. That missed our marks, but beat predicting no change between like cases. Against 36 measured valence offsets at insulators, HSE06 was 0.73 eV off on average (36% of their size), mostly too low. That missed our marks, but beat predicting no change between like cases. HSE06's isotropic hyperfine couplings were a median of 22% from 9 measured ones. That missed our marks, but beat predicting no change between like cases."], "members": [{"member": "2.1 Å into the amorphous SiO₂ from interface 2, 4H-SiC(11-20) under SiO₂ (at Si178, which was bonded to four O)", "note": "In HSE06 these atoms have left their sites in the clean stack, by up to 2.2 Å: in charge −1, O214; in charge −2, C248 and O214. The energies and levels of such a charge include that rearrangement. In charge −2 the atoms ended in different forms in HSE06 and r²SCAN, so part of their difference is one of structure. In HSE06's charge −2 the defect's rebonding has left C14 short of a bond, about 4 Å away and 0.8 Å into the 4H-SiC from interface 2, 4H-SiC(11-20) under SiO₂. A carrier on such an atom counts as staying at the defect, but the place given doesn't follow it there. In HSE06's charge −1 and −2 one of the interface's own C–O bonds has broken (C14–O214), which takes up to two electrons. A level that breaks it may be the stack's own, and not the defect's.", "HSE06": 6.13, "HISS": 6.35, "r²SCAN": 6.8}, {"member": "2.0 Å into the amorphous SiO₂ from interface 2, 4H-SiC(11-20) under SiO₂ (at Si166, which was bonded to three O and one C)", "note": "In HSE06 these atoms have left their sites in the clean stack, by up to 2.6 Å: in charge +2 and −1, O200. The energies and levels of such a charge include that rearrangement. A cell of twice the area moves HSE06's energy of charge −1 by +0.22 eV and −2 by +0.30 eV, so the values aren't converged to better than that.", "HSE06": 5.34, "HISS": 5.32, "r²SCAN": 5.88}, {"member": "0.6 Å into the amorphous SiO₂ from interface 2, 4H-SiC(11-20) under SiO₂ (at Si175, which was bonded to three O and one C)", "note": "In charge +1 the atoms ended in different forms in HSE06 and r²SCAN, so part of their difference is one of structure. In HSE06's charge −1 and −2 one of the interface's own C–O bonds has broken (C6–O199), which takes up to two electrons. A level that breaks it may be the stack's own, and not the defect's.", "HSE06": 5.21, "HISS": 5.21, "r²SCAN": 5.65}], "agreement": {"margin": 0.05, "all methods": {"on_each_member's_sign": {"agree": 3, "disagree": 0}, "on_each_pair's_order": {"agree": 3, "disagree": 0}}, "HISS against HSE06": {"on_each_member's_sign": {"agree": 3, "disagree": 0}, "on_each_pair's_order": {"agree": 3, "disagree": 0}, "mean_difference": 0.0667, "mean_absolute_difference_as_percent_of_the_mean_size": 1.4, "mean_absolute_difference_in_changes_between_members_as_percent_of_their_mean_size": 26.1}, "r²SCAN against HSE06": {"on_each_member's_sign": {"agree": 3, "disagree": 0}, "on_each_pair's_order": {"agree": 3, "disagree": 0}, "mean_difference": 0.55, "mean_absolute_difference_as_percent_of_the_mean_size": 9.9, "mean_absolute_difference_in_changes_between_members_as_percent_of_their_mean_size": 25.0}}}, {"quantity": "the formation energy of charge −1, in eV, with atoms exchanged with their elements and the Fermi level at the valence edge of 4H-SiC", "methods_and_checks": ["Plane-wave PAW DFT, with waves that fade out about a cutoff of 510 eV and end at 561, the one k-point (¼, ¼, ¼) and 0.01 eV of Gaussian smearing. The meta-GGA r²SCAN and the screened hybrid HSE06 each relaxed all the atoms, at a fixed lattice. Each cell is a periodic stack of 200 to 350 atoms or so, and a charge's images are corrected for in a model of layered dielectrics. Each charge has the lowest form that a search found near that site with the charge kept at the defect. Where a level lies outside the stack's gap, one of its charges is only metastable, and may lie several eV over a form that gives its carrier to the bands. A layer's band edges are calculated apart, in the same functional on a k-mesh, and lined up by the potential at its inner atoms. They are the bulk material's, and lack a thin layer's confinement, though a monolayer's are those of the lone sheet. A crystal's have r²SCAN's shift from spin–orbit coupling, which nothing else has, and a glass's lie in the tails of its bands. Against 10 measured levels of dangling bonds at Si and SiC under SiO₂, HSE06 was 0.58 eV off on average (28% of the gap). That failed our check, as it did no better between like cases than predicting no change. On Si its +1/0 levels were on average 0.31 eV too low (28%), and its 0/−1 levels 0.13 eV too high (12%). On SiC those of a C adatom over a second-layer C, which may not be the measured centre, were 2.01 eV too high (62%). On the hollow site, which was tried afterwards, its +1/0 level was 0.43 eV too low (13%), and its 0/−1 level 0.92 eV too high (28%). Against 46 measured levels of main-group defects in bulk crystals, placed in the middle of such stacks' channels, HSE06 gave a value for 43, and was 0.13 eV off on average (7% of the gap). That missed our marks, but beat predicting no change between like cases. Against 24 measured levels of transition metals placed likewise, HSE06 was 0.18 eV off on average (13% of the gap). That passed our check. Against 9 measured levels in insulators, which are less surely assigned, HSE06 gave a value for 7, and was 0.54 eV off on average (8% of the insulator's calculated gap), mostly too low. That missed our marks, but beat predicting no change between like cases. Against 36 measured valence offsets at insulators, HSE06 was 0.73 eV off on average (36% of their size), mostly too low. That missed our marks, but beat predicting no change between like cases. HSE06's isotropic hyperfine couplings were a median of 22% from 9 measured ones. That missed our marks, but beat predicting no change between like cases."], "members": [{"member": "2.1 Å into the amorphous SiO₂ from interface 2, 4H-SiC(11-20) under SiO₂ (at Si178, which was bonded to four O)", "note": "In HSE06 these atoms have left their sites in the clean stack, by up to 2.2 Å: in charge −1, O214; in charge −2, C248 and O214. The energies and levels of such a charge include that rearrangement. In charge −2 the atoms ended in different forms in HSE06 and r²SCAN, so part of their difference is one of structure. In HSE06's charge −2 the defect's rebonding has left C14 short of a bond, about 4 Å away and 0.8 Å into the 4H-SiC from interface 2, 4H-SiC(11-20) under SiO₂. A carrier on such an atom counts as staying at the defect, but the place given doesn't follow it there. In HSE06's charge −1 and −2 one of the interface's own C–O bonds has broken (C14–O214), which takes up to two electrons. A level that breaks it may be the stack's own, and not the defect's.", "HSE06": 9.08, "HISS": 9.88, "r²SCAN": 8.62}, {"member": "2.0 Å into the amorphous SiO₂ from interface 2, 4H-SiC(11-20) under SiO₂ (at Si166, which was bonded to three O and one C)", "note": "In HSE06 these atoms have left their sites in the clean stack, by up to 2.6 Å: in charge +2 and −1, O200. The energies and levels of such a charge include that rearrangement. A cell of twice the area moves HSE06's energy of charge −1 by +0.22 eV and −2 by +0.30 eV, so the values aren't converged to better than that.", "HSE06": 9.75, "HISS": 10.45, "r²SCAN": 9.36}, {"member": "0.6 Å into the amorphous SiO₂ from interface 2, 4H-SiC(11-20) under SiO₂ (at Si175, which was bonded to three O and one C)", "note": "In charge +1 the atoms ended in different forms in HSE06 and r²SCAN, so part of their difference is one of structure. In HSE06's charge −1 and −2 one of the interface's own C–O bonds has broken (C6–O199), which takes up to two electrons. A level that breaks it may be the stack's own, and not the defect's.", "HSE06": 7.92, "HISS": 8.67, "r²SCAN": 7.41}], "agreement": {"margin": 0.05, "all methods": {"on_each_member's_sign": {"agree": 3, "disagree": 0}, "on_each_pair's_order": {"agree": 3, "disagree": 0}}, "HISS against HSE06": {"on_each_member's_sign": {"agree": 3, "disagree": 0}, "on_each_pair's_order": {"agree": 3, "disagree": 0}, "mean_difference": 0.75, "mean_absolute_difference_as_percent_of_the_mean_size": 8.4, "mean_absolute_difference_in_changes_between_members_as_percent_of_their_mean_size": 5.5}, "r²SCAN against HSE06": {"on_each_member's_sign": {"agree": 3, "disagree": 0}, "on_each_pair's_order": {"agree": 3, "disagree": 0}, "mean_difference": -0.453, "mean_absolute_difference_as_percent_of_the_mean_size": 5.1, "mean_absolute_difference_in_changes_between_members_as_percent_of_their_mean_size": 6.6}}}, {"quantity": "the formation energy of charge −2, in eV, with atoms exchanged with their elements and the Fermi level at the valence edge of 4H-SiC", "methods_and_checks": ["Plane-wave PAW DFT, with waves that fade out about a cutoff of 510 eV and end at 561, the one k-point (¼, ¼, ¼) and 0.01 eV of Gaussian smearing. The meta-GGA r²SCAN and the screened hybrid HSE06 each relaxed all the atoms, at a fixed lattice. Each cell is a periodic stack of 200 to 350 atoms or so, and a charge's images are corrected for in a model of layered dielectrics. Each charge has the lowest form that a search found near that site with the charge kept at the defect. Where a level lies outside the stack's gap, one of its charges is only metastable, and may lie several eV over a form that gives its carrier to the bands. A layer's band edges are calculated apart, in the same functional on a k-mesh, and lined up by the potential at its inner atoms. They are the bulk material's, and lack a thin layer's confinement, though a monolayer's are those of the lone sheet. A crystal's have r²SCAN's shift from spin–orbit coupling, which nothing else has, and a glass's lie in the tails of its bands. Against 10 measured levels of dangling bonds at Si and SiC under SiO₂, HSE06 was 0.58 eV off on average (28% of the gap). That failed our check, as it did no better between like cases than predicting no change. On Si its +1/0 levels were on average 0.31 eV too low (28%), and its 0/−1 levels 0.13 eV too high (12%). On SiC those of a C adatom over a second-layer C, which may not be the measured centre, were 2.01 eV too high (62%). On the hollow site, which was tried afterwards, its +1/0 level was 0.43 eV too low (13%), and its 0/−1 level 0.92 eV too high (28%). Against 46 measured levels of main-group defects in bulk crystals, placed in the middle of such stacks' channels, HSE06 gave a value for 43, and was 0.13 eV off on average (7% of the gap). That missed our marks, but beat predicting no change between like cases. Against 24 measured levels of transition metals placed likewise, HSE06 was 0.18 eV off on average (13% of the gap). That passed our check. Against 9 measured levels in insulators, which are less surely assigned, HSE06 gave a value for 7, and was 0.54 eV off on average (8% of the insulator's calculated gap), mostly too low. That missed our marks, but beat predicting no change between like cases. Against 36 measured valence offsets at insulators, HSE06 was 0.73 eV off on average (36% of their size), mostly too low. That missed our marks, but beat predicting no change between like cases. HSE06's isotropic hyperfine couplings were a median of 22% from 9 measured ones. That missed our marks, but beat predicting no change between like cases."], "members": [{"member": "2.1 Å into the amorphous SiO₂ from interface 2, 4H-SiC(11-20) under SiO₂ (at Si178, which was bonded to four O)", "note": "In HSE06 these atoms have left their sites in the clean stack, by up to 2.2 Å: in charge −1, O214; in charge −2, C248 and O214. The energies and levels of such a charge include that rearrangement. In charge −2 the atoms ended in different forms in HSE06 and r²SCAN, so part of their difference is one of structure. In HSE06's charge −2 the defect's rebonding has left C14 short of a bond, about 4 Å away and 0.8 Å into the 4H-SiC from interface 2, 4H-SiC(11-20) under SiO₂. A carrier on such an atom counts as staying at the defect, but the place given doesn't follow it there. In HSE06's charge −1 and −2 one of the interface's own C–O bonds has broken (C14–O214), which takes up to two electrons. A level that breaks it may be the stack's own, and not the defect's.", "HSE06": 11.54, "HISS": 12.79, "r²SCAN": 10.59}, {"member": "2.0 Å into the amorphous SiO₂ from interface 2, 4H-SiC(11-20) under SiO₂ (at Si166, which was bonded to three O and one C)", "note": "In HSE06 these atoms have left their sites in the clean stack, by up to 2.6 Å: in charge +2 and −1, O200. The energies and levels of such a charge include that rearrangement. A cell of twice the area moves HSE06's energy of charge −1 by +0.22 eV and −2 by +0.30 eV, so the values aren't converged to better than that.", "HSE06": 12.89, "HISS": 14.06, "r²SCAN": 12.0}, {"member": "0.6 Å into the amorphous SiO₂ from interface 2, 4H-SiC(11-20) under SiO₂ (at Si175, which was bonded to three O and one C)", "note": "In charge +1 the atoms ended in different forms in HSE06 and r²SCAN, so part of their difference is one of structure. In HSE06's charge −1 and −2 one of the interface's own C–O bonds has broken (C6–O199), which takes up to two electrons. A level that breaks it may be the stack's own, and not the defect's.", "HSE06": 10.73, "HISS": 11.87, "r²SCAN": 9.87}], "agreement": {"margin": 0.05, "all methods": {"on_each_member's_sign": {"agree": 3, "disagree": 0}, "on_each_pair's_order": {"agree": 3, "disagree": 0}}, "HISS against HSE06": {"on_each_member's_sign": {"agree": 3, "disagree": 0}, "on_each_pair's_order": {"agree": 3, "disagree": 0}, "mean_difference": 1.19, "mean_absolute_difference_as_percent_of_the_mean_size": 10.1, "mean_absolute_difference_in_changes_between_members_as_percent_of_their_mean_size": 5.1}, "r²SCAN against HSE06": {"on_each_member's_sign": {"agree": 3, "disagree": 0}, "on_each_pair's_order": {"agree": 3, "disagree": 0}, "mean_difference": -0.9, "mean_absolute_difference_as_percent_of_the_mean_size": 7.7, "mean_absolute_difference_in_changes_between_members_as_percent_of_their_mean_size": 4.2}}}]}